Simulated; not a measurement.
{"formula": "PbSnTe2", "space_group": "R3m", "property": "point defect", "of": {"defect": "Pb vacancy"}, "method": {"name": "r²SCAN+rVV10 supercell at one k-point, searched from several starting structures in PBEsol, corrected for its size, and set against HSE06's band edges", "program": "VASP 6.6.1, with our DFT code for the band edges and the permittivity, and pydefect 0.10.1 for the correction", "known_error": "This sort of defect wasn't checked systematically, but donors' levels deeper than 0.1 eV were 0.4 eV from measured ones on average, and anion vacancies' 0.6 eV; formation energies were 0.5 eV off for Schottky and Frenkel pairs, nearly all in halides, and a like calculation of neutral oxygen vacancies was 0.8 eV off."}, "notes": ["Charges from +2 to −2 were calculated, in a supercell of 48 atoms whose images lie 12.2 Å apart. There, at one mean-value k-point, away from Γ, VASP relaxed twelve defect structures with PBEsol, and then, with r²SCAN+rVV10, the best at each charge that the defect held. A relaxation stops, often at its first step in the second functional, once it is predicted to gain under 4 meV more in the first or 8 meV in the second, and that gain is counted. One that runs out of steps may have up to 50 meV left. The size correction (after Kumagai and Oba) uses a static permittivity of 37 to 45 by axis.", "At a charge of 0 or above, the vacancy's holes can bond the anions around it in many ways. So further starting structures brought those anions together, or moved one towards the empty site. The most promising new structures, if any, were also relaxed in r²SCAN+rVV10, and count where it finds them clearly lower. A still lower one isn't ruled out.", "The remaining notes are on the crystal's structure and ground state.", "Without spin–orbit coupling, the gap in r²SCAN+rVV10 of a compound of Pb, Bi or Po can be far wider than the real one, as it is in PbTe and Bi₂Te₃.", "With spin–orbit coupling a gap in r²SCAN+rVV10 is usually too narrow, so it needn't be nearer the real one than the gap without."], "caution": "Some of these results are doubtful; see the notes after them.", "structure": {"cell": {"a": 4.42, "c": 24.235}, "sites": [["Pb", "3a", 0, 0, 0], ["Sn", "3a", 0, 0, 0.172], ["Te", "3a", 0, 0, 0.5937], ["Te", "3a", 0, 0, 0.7713]], "relaxed_in": "r²SCAN+rVV10", "starting_structure": "a calculated one from the Alexandria database"}, "values": {"host_band_gap_eV": 0.53, "stable_charges": [0, -1, -2], "transition_levels": [{"charges": "0/-1", "above_valence_band_eV": 0.01, "below_conduction_band_eV": 0.52, "kind": "shallow acceptor"}, {"charges": "-1/-2", "above_valence_band_eV": 0.02, "below_conduction_band_eV": 0.5, "kind": "shallow acceptor"}], "formation_energy_with_fermi_level_at_valence_band_top_eV": {"0": 0.08, "-1": 0.09, "-2": 0.11}, "formation_energy_with_fermi_level_in_mid_gap_eV": -0.42, "growth_for_these_energies": {"favours_the_defect": "most", "chemical_potentials_from_elements_at_0_K_eV": {"Pb": -0.91}, "in_equilibrium_with": ["the phases into which the crystal would decompose, in its place", "solid PbTe from the Materials Project", "solid SnTe from the Materials Project", "solid Sn₄Te₅ (structure by analogy)"]}, "opposite_growth": {"chemical_potentials_from_elements_at_0_K_eV": {"Pb": -0.41}, "in_equilibrium_with": ["the phases into which the crystal would decompose, in its place", "elemental Sn", "solid PbTe from the Materials Project", "solid SnTe from the Materials Project"], "adds_to_formation_energy_eV": 0.49}}, "ground_state": {"method": "r²SCAN+rVV10", "program": "our DFT code", "energy_above_hull_meV_per_atom": 58, "magnetic_order": "none"}, "notes_on_the_results": {"notes": ["Aligned by the mean electrostatic potential, HSE06's valence-band top lies 0.09 eV below r²SCAN+rVV10's, and its conduction-band bottom 0.10 eV above r²SCAN+rVV10's, whose gap is 0.34 eV with the supercell's settings. Spin–orbit coupling is left out, and may narrow that gap by up to about 1 eV. Unless it is said below, a deep level stays put while those edges move, so its depth changes by that edge's shift.", "The level (0/−1) is shallow: no deeper state of its hole was found by a search that began in PBEsol, and a hydrogen-like model with a calculated band mass of 0.59 free-electron masses binds it by under 0.01 eV. The level (−1/−2) is shallow: no deeper state of its hole was found by a search that began in PBEsol, and a hydrogen-like model with a calculated band mass of 0.59 free-electron masses binds it by roughly 0.021 eV.", "At a charge of −2, its 6 nearest Te (at first 3.10 to 3.60 Å away) move by under 0.05 Å on average.", "These energies put the crystal 58 meV per atom above its competing phases of other formulas, so it is taken as level with them, which narrows the chemical potentials' range or fixes them.", "With the Fermi level less than 0.47 eV below the conduction-band bottom its energy is below zero, so it would form until it had pushed the Fermi level back. No growth is in equilibrium with so unstable a crystal. Its own atoms' chemical potentials are on average 0.06 eV higher than those that are used, and one element's may be many times that, which would shift the formation energies, but not the levels.", "The remaining notes are on the crystal's structure and ground state.", "Another structure of this formula, one from the Materials Project in space group R-3m, lies 53 meV per atom below the crystal."]}, "run_times": {"this_property": ["Our DFT code, r²SCAN single point, 2 runs (4 atoms): 5 s (75 k-points) and 8 s (338 k-points) on 4 vCPUs (AMD EPYC).", "Our DFT code, r²SCAN single point with band energies, 5 runs (4 atoms, 196 k-points): from 5 s (bands at 4 k-points) to 13 s (bands at 99 k-points) on 4 vCPUs (AMD EPYC), summing to 41 s.", "Our DFT code, HSE06 single point with band energies (4 atoms, 108 k-points, bands at 9 k-points): 86 s on 16 vCPUs (AMD EPYC).", "Our DFT code, r²SCAN DFPT Γ-point phonons, permittivity and Born charges with their ground state (4 atoms, 196 k-points, 784-point k-mesh for the density and further k-points of its own for the field's response): 44 s on 16 vCPUs (AMD EPYC).", "pydefect, finite-size charge corrections, 6 runs: 2 to 3 s each on 4 vCPUs, summing to 15 s.", "Its runs, timed or not, include those on the perfect crystal, and any on an element, but not those behind its hull of competing phases."]}}